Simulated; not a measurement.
{"formula": "BeGaAlSe4", "space_group": "I-4", "property": "band gap", "method": {"name": "HSE06, without phonons or spin–orbit coupling, but for the values that name the coupling", "program": "dft", "known_error": "In our tests on 150 semiconductors to which it gave 1 to 4 eV, HSE06 missed the measured gap by 0.3 eV on average, and was up to about 1 eV too narrow in ionic ones."}, "notes": ["The change that spin–orbit coupling makes to the gap is from HSE06 made self-consistent with it.", "In our tests on 16 gaps under 4 eV, HSE06 with the coupling was 0.2 eV narrower than measured on average, and it can be 1 eV narrower in an ionic crystal.", "Coordinates of k are in the reciprocal axes of the conventional cell."], "values": {"band_gap_eV": 3.2, "gap_type": "indirect", "valence_top_at": "Γ", "conduction_bottom_at": "zone-boundary point k = (0, 0, 1)", "least_direct_gap_eV": 3.31, "least_direct_gap_at": "Γ", "band_gap_with_spin_orbit_eV": 3.06, "least_direct_gap_with_spin_orbit_eV": 3.17}, "structure": {"cell": {"a": 5.38, "c": 10.846}, "sites": [["Be", "2a", 0, 0, 0], ["Ga", "2c", 0, 0.5, 0.25], ["Al", "2b", 0, 0, 0.5], ["Se", "8g", 0.2264, 0.2507, 0.8753]], "relaxed_in": "r²SCAN", "starting_structure": "a calculated one, made by putting other elements into a structure from the Materials Project or the Crystallography Open Database and relaxing it with the learned potential PET-OMat"}, "ground_state": {"method": "r²SCAN", "program": "dft", "energy_above_hull_meV_per_atom": 3, "band_gap_eV": 2.65, "magnetic_order": "none"}, "run_times": {"this_property": ["HSE06 single point with band energies (7 atoms, 75 k-points, bands at 4 k-points): 32 s on 16 vCPUs (Intel Xeon).", "r²SCAN+SOC single point with band energies (7 atoms, 36 k-points, with a search for the band edges over many further k-points): 13 s on 16 vCPUs (Intel Xeon).", "HSE06+SOC single point with band energies (7 atoms, 75 k-points, bands at 1 k-point): 2.1 min on 16 vCPUs (Intel Xeon).", "Together these used 46 vCPU-minutes."]}}